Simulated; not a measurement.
{"formula": "AgUVO6", "space_group": "P2_1/c", "property": "electric field gradients and quadrupole couplings", "method": {"name": "r²SCAN", "program": "dft", "known_error": "In our tests on 74 crystals, 83 quadrupole couplings of various elements lay typically 10% from the measured ones, and within 25% four times in five, though small ones can be far off."}, "notes": ["The gradients are for atoms at rest. Vzz is the tensor's principal value of largest size. A coupling is the size of eQVzz/h, for the isotope's tabulated quadrupole moment Q (Stone, IAEA, INDC(NDS)-0833, 2021). A site's number counts its element's sites in the structure's order. The gradients are calculated with harder PAW data than usual, which can change the gradients at elements other than U by about a tenth.", "Spin–orbit coupling is left out, which can move the gradients at and beside U. In our tests it moved some heavy elements' by next to nothing, and Bi's in Bi₂Se₃ by over half.", "The remaining notes are on the crystal's structure and ground state.", "Where empty 5f levels set the gap, that in r²SCAN can be far narrower than a hybrid functional's, and we haven't tested it against measurement.", "With spin–orbit coupling a gap in r²SCAN is usually too narrow, so it needn't be nearer the real one than the gap without."], "caution": "The crystal's structure or ground state is in some doubt; see the notes after the results.", "values": {"sites": {"Ag": {"Vzz_1e21_V_per_m2": -7.13, "asymmetry": 0.76}, "U": {"Vzz_1e21_V_per_m2": 83.3, "asymmetry": 0.35, "Vzz_axis": "towards a neighbouring O"}, "V": {"Vzz_1e21_V_per_m2": 1.37, "asymmetry": 0.21, "isotope": "51V", "quadrupole_coupling_size_MHz": 1.72, "highest_NQR_line_MHz": 0.367}, "O1": {"Vzz_1e21_V_per_m2": 2.32, "asymmetry": 0.2, "isotope": "17O", "quadrupole_coupling_size_MHz": 1.43, "highest_NQR_line_MHz": 0.427}, "O2": {"Vzz_1e21_V_per_m2": 1.86, "asymmetry": 0.33, "isotope": "17O", "quadrupole_coupling_size_MHz": 1.15, "highest_NQR_line_MHz": 0.338}, "O3": {"Vzz_1e21_V_per_m2": 2.22, "asymmetry": 0.72, "isotope": "17O", "quadrupole_coupling_size_MHz": 1.38, "highest_NQR_line_MHz": 0.382}, "O4": {"Vzz_1e21_V_per_m2": -3.23, "asymmetry": 0.46, "isotope": "17O", "quadrupole_coupling_size_MHz": 2.0, "highest_NQR_line_MHz": 0.578}, "O5": {"Vzz_1e21_V_per_m2": -3.55, "asymmetry": 0.46, "isotope": "17O", "quadrupole_coupling_size_MHz": 2.2, "highest_NQR_line_MHz": 0.634}, "O6": {"Vzz_1e21_V_per_m2": -4.51, "asymmetry": 0.17, "isotope": "17O", "quadrupole_coupling_size_MHz": 2.79, "highest_NQR_line_MHz": 0.832}}}, "structure": {"cell": {"a": 6.083, "b": 8.304, "c": 10.442, "beta": 95.39}, "sites": [["Ag", "4e", 0.0228, 0.2161, 0.3206], ["U", "4e", 0.4885, 0.0197, 0.1839], ["V", "4e", 0.3686, 0.6494, 0.9617], ["O", "4e", 0.1166, 0.6398, 0.9964], ["O", "4e", 0.2053, 0.0869, 0.1557], ["O", "4e", 0.2274, 0.0491, 0.7832], ["O", "4e", 0.3745, 0.71, 0.7924], ["O", "4e", 0.4501, 0.0615, 0.3989], ["O", "4e", 0.4539, 0.6525, 0.5089]], "relaxed_in": "r²SCAN", "starting_structure": "a measured one from the Crystallography Open Database"}, "ground_state": {"method": "r²SCAN", "program": "dft", "energy_above_hull_meV_per_atom": 0, "magnetic_order": "none"}, "notes_on_the_results": {"notes": ["The remaining notes are on the crystal's structure and ground state.", "The ground state's band edges weren't searched for again with spin–orbit coupling, so its gap with that may be too wide."]}, "run_times": {"this_property": ["r²SCAN single point with electric field gradients (36 atoms, 72 k-points, 800 eV cutoff): 54 s on 16 vCPUs (AMD EPYC)."]}}